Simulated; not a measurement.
{"formula": "Rh2O3", "space_group": "R-3c", "property": "the gap's shift by zero-point motion and by warming, and its slope", "method": {"name": "the gap with temperature, starting from the crystal as relaxed in r²SCAN", "program": "VASP 6.6.1; our DFT code; the learned potential PET-OMAD; the learned potential PET-MAD", "settings": {"functional": "r2SCAN"}, "run_in": "r²SCAN", "by_quantity": ["band gap: r²SCAN's gap plus its shift to 300 K, by r²SCAN's harmonic phonons, and in part a learned potential's expansion of a structure that it relaxed and DFT didn't", "slope of the gap with temperature, zero-point shift of the gap: r²SCAN's harmonic phonons, and in part a learned potential's expansion of a structure that it relaxed and DFT didn't"], "in_general": "Second-order perturbation theory (Allen, Heine and Cardona, non-adiabatic) shifts the ground state's band edges by PBEsol's or r²SCAN's harmonic phonons, corrected for long polar waves. Thermal expansion comes from a learned potential, which relaxes the crystal itself, and its effect from the ground state's method. Anharmonicity, spin–orbit coupling and excitons are omitted. PBE's zero-point shifts mostly lie within 25% of measured ones (Miglio and others, 2020), and slopes are usually too gentle. A run that names no functional takes r²SCAN where the tool allows that for the crystal, and otherwise PBEsol. In our tests on 15 crystals, r²SCAN's zero-point shifts were 40% over measured ones at the median. PBEsol's shifts are ABINIT's or Quantum ESPRESSO 7.5's, with our own pseudopotentials. r²SCAN's are VASP's, from displaced supercells. Our scripts join the sums and work out α, the expansion, supercells' force constants and, outside ABINIT, the longest waves."}, "values": {"zero-point_shift_of_the_gap_with_r²SCAN's_phonons_in_meV": -107, "shift_of_the_gap_at_300_K_from_the_static_crystal's_with_r²SCAN's_phonons_in_meV": -147, "change_of_the_gap_with_temperature_near_300_K_with_r²SCAN's_phonons_in_meV/K": -0.259, "change_of_the_gap_with_temperature_near_300_K_at_a_fixed_lattice_with_r²SCAN's_phonons_in_meV/K": -0.225, "zero-point_shift_of_the_gap_at_a_fixed_lattice_with_r²SCAN's_phonons_in_meV": -92, "shift_of_the_gap_at_300_K_at_a_fixed_lattice_with_r²SCAN's_phonons_in_meV": -127, "band_gap_at_300_K_with_r²SCAN's_phonons_in_eV": 0.83, "Fröhlich_coupling_α_of_the_more_strongly_coupled_carrier_with_r²SCAN's_phonons": 0.2}, "structure": {"cell": {"a": 5.139, "c": 13.879}, "sites": [["Rh", "12c", 0, 0, 0.151], ["O", "18e", 0.2998, 0, 0.25]], "relaxed_in": "r²SCAN", "starting_structure": "a calculated one from the Materials Project"}, "notes_on_the_results": {"notes": ["The gap with temperature, by the non-adiabatic theory of Allen, Heine and Cardona in VASP, with r²SCAN's electrons and harmonic phonons in the ground state's own cell. Between the ground state's band edges this calculation has a gap of 0.97 eV.", "At a fixed lattice, zero-point motion moves the valence edge (at Γ) by +63 meV and the conduction edge (at the zone-boundary point k = (0, 0.5, 1)) by −29, and so the gap by −92. At 300 K these are +86, −41 and −127 meV.", "For comparison, the long-range field of polar phonons alone would bind a hole by 15 meV (α = 0.22, with ⟨√m⟩² = 3.2 electron masses), and an electron by 14 meV (α = 0.21, with ⟨√m⟩² = 2.8 electron masses). That is Fröhlich's αħω, with ε∞ = 14.2, ε₀ = 16.2 and a mean polar phonon of 68 meV. The Born charges and ε∞ are by perturbation theory in our DFT code, with r²SCAN.", "The phonons' mean energy is 51 meV. The atoms' root mean square displacements along one axis at 0 and 300 K are, in pm: O 4.8 and 6.1; Rh 2.8 and 4.7.", "The thermal expansion is by the quasi-harmonic approximation to first order, in the learned potential PET-OMAD, on a structure that the potential relaxed and DFT didn't. Put on the ground state's own cell, it changes the volume by +0.75% at 0 K and +0.97% at 300 K, by which temperature it has changed a by +0.32% and c by +0.33%. In r²SCAN that moves the gap by −15 and −21 meV, with a slope of −0.034 meV/K near 300 K. A second learned potential, PET-MAD, gives its own expansion, likewise of a structure that it relaxed, by which the gap in r²SCAN moves by −12 and −17 meV, with a slope of −0.029 meV/K. Such potentials' expansions are typically 10 to 20% off measurement, and they often err on which axis expands more.", "In all, the gap lies −107 meV from the static crystal's at 0 K, and −147 meV at 300 K. Near 300 K it changes by −0.259 meV/K: −0.225 by vibrations and −0.034 by expansion. With r²SCAN's static gap of 0.98 eV, that leaves 0.83 eV at 300 K.", "The phonons were calculated in one supercell, of 120 atoms and with one wave vector for its electrons, and interpolated to a mesh of 16×16×16, with a correction for longer polar waves. Halving that mesh moves the shifts at 0 and 300 K by 0 and 0 meV, and the slope by 0.00 meV/K."], "on_the_method": {"caveats": ["A second learned potential, PET-MAD, gives its own expansion, likewise of a structure that it relaxed, by which the gap in r²SCAN moves by −12 and −17 meV, with a slope of −0.029 meV/K. Such potentials' expansions are typically 10 to 20% off measurement, and they often err on which axis expands more."]}}, "run_times": {"this_calculation": ["Our DFT code, r²SCAN single point, 8 runs (10 atoms): from 6 s (6×6×6 k-mesh) to 10 s (432 k-points) on 4 vCPUs (Intel Xeon), summing to 76 s.", "Our DFT code, r²SCAN DFPT permittivity and Born charges with their ground state (10 atoms, 6×6×6 k-mesh, 6×6×6 k-mesh for the field's response in a reduced basis): 1.9 min on 16 vCPUs (Intel Xeon).", "The learned potential PET-OMAD, relaxation, and quasi-harmonic phonons in supercells (10-atom unit cell): 43 s on 4 vCPUs (Intel Xeon).", "Our DFT code, r²SCAN single point with band energies, 7 runs (10 atoms, 6×6×6 k-mesh, bands at 33 k-points): 10 s each on 4 vCPUs (Intel Xeon), summing to 70 s.", "The learned potential PET-MAD, relaxation, and quasi-harmonic phonons in supercells (10-atom unit cell): 59 s on 4 vCPUs (Intel Xeon)."]}}